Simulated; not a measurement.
{"material": "amorphous Ge₅₀S₃₅Te₁₅", "nominal_atomic_percent": {"Ge": 50.0, "S": 35.0, "Te": 15.0}, "how_its_cells_were_made": "A learned potential (a NEP) cooled 6 melts of about 100 atoms (starting temperature 1200 K) at 0.7 K/ps, under 0.3 GPa, and another, PET-MAD, annealed them. VASP, in r²SCAN+rVV10 without spin, then relaxed each glass's atoms and volume at 0 K. The melts were cooled under a load, which was chosen to bring six trial glasses near their measured densities. So fast a quench leaves more disorder than a real glass has, and the composition may really crystallise or unmix.", "cell": "Number 5 of 6. One cell's values scatter about the glass's.", "atoms_in_the_cell": {"Ge": 50, "S": 35, "Te": 15}, "structure": {"method": "A learned potential's quench, last relaxed in r²SCAN+rVV10 by our DFT code.", "cubic_cell_side_angstrom": 13.702, "positions_angstrom": {"Ge": [[10.44, 10.08, 7.97], [0.92, 8.95, 13.06], [12.92, 1.06, 5.52], [10.82, 10.91, 2.11], [0.08, 5.0, 8.6], [12.53, 7.12, 9.27], [10.92, 13.01, 10.67], [4.16, 10.31, 9.58], [9.44, 4.42, 11.84], [7.3, 2.36, 1.04], [5.9, 4.67, 12.0], [5.23, 4.59, 3.66], [4.14, 0.26, 2.02], [4.14, 9.13, 5.62], [12.72, 10.02, 4.76], [5.39, 2.01, 8.35], [1.94, 9.89, 10.87], [1.94, 12.6, 4.7], [3.79, 7.13, 11.06], [12.89, 4.23, 0.16], [3.03, 11.79, 2.63], [9.39, 3.64, 6.13], [9.06, 3.95, 1.9], [10.37, 10.39, 5.45], [0.47, 2.05, 13.42], [6.74, 7.5, 7.52], [11.47, 3.25, 2.13], [8.53, 11.06, 9.19], [11.09, 6.81, 5.65], [3.34, 4.79, 10.08], [9.14, 4.17, 9.12], [8.92, 0.56, 7.81], [2.8, 6.53, 2.14], [12.33, 9.63, 9.55], [9.24, 5.77, 0.27], [3.74, 12.69, 6.43], [8.39, 7.15, 11.11], [4.42, 12.06, 12.42], [3.4, 2.54, 1.31], [10.8, 7.62, 0.74], [11.86, 0.79, 1.99], [5.98, 12.44, 5.29], [12.35, 8.03, 12.59], [12.85, 12.21, 12.11], [7.41, 9.19, 3.8], [3.04, 2.43, 5.47], [3.75, 5.23, 7.72], [11.66, 1.71, 10.82], [2.78, 10.31, 0.55], [13.46, 8.83, 2.73]], "S": [[5.37, 3.92, 6.92], [3.27, 10.68, 7.4], [1.21, 4.09, 10.28], [9.46, 9.36, 1.04], [4.77, 9.94, 13.09], [12.1, 6.22, 11.29], [11.79, 13.46, 3.96], [2.25, 12.21, 12.98], [0.01, 0.89, 11.43], [1.81, 8.17, 3.32], [9.59, 8.42, 4.71], [0.37, 11.43, 5.83], [4.74, 12.44, 10.25], [8.66, 1.47, 5.8], [11.24, 9.72, 11.54], [5.35, 3.82, 1.29], [8.85, 12.24, 11.08], [0.25, 11.17, 9.79], [7.47, 12.54, 7.86], [12.16, 7.02, 2.47], [1.33, 1.1, 4.29], [8.48, 1.9, 9.51], [4.84, 6.84, 2.94], [7.01, 5.52, 10.05], [1.74, 7.7, 10.05], [4.63, 2.95, 10.38], [7.6, 3.02, 12.45], [2.66, 2.37, 12.92], [13.36, 10.23, 1.02], [4.39, 7.41, 7.71], [11.1, 2.95, 12.66], [6.48, 9.45, 6.08], [12.89, 8.24, 6.17], [4.87, 10.96, 3.73], [0.29, 0.43, 1.24]], "Te": [[11.95, 3.07, 8.47], [10.04, 7.28, 8.21], [5.97, 13.59, 0.15], [11.29, 13.07, 8.03], [2.79, 1.0, 7.82], [10.42, 13.0, 0.4], [6.87, 9.16, 9.88], [1.75, 4.13, 2.69], [5.4, 1.16, 4.13], [1.47, 4.99, 6.38], [11.97, 3.58, 4.72], [7.02, 7.01, 13.52], [8.08, 5.04, 4.06], [8.72, 11.69, 3.85], [2.14, 6.5, 13.29]]}}, "density": {"method": "The volume that VASP's r²SCAN+rVV10 gave after the learned potential's quench.", "known_error": "It was about 4% under the measured density in 32 chalcogenide glasses and films.", "g_per_cm3": 4.3}, "thermal_conductivity": {"method": "Calculated by the harmonic theory of Allen and Feldman, in r²SCAN+rVV10 without spin, by our plane-wave PAW DFT code. That relaxed the cell's atoms again at its volume, to 0.003 eV/Å, and found its force constants by perturbation theory, at 300 eV and Γ. They were interpolated to 4×4×4 wavevectors, with the long-ranged forces of the Born charges. A mode's diffusivity sums its couplings to the others by the heat flux, and we gave that sum's delta function a Gaussian's standard deviation of 0.47 meV, which is four spacings of the lower half of the modes. The modes have Bose–Einstein statistics, and the structure is frozen at every temperature. Anharmonicity, the long free paths of sound waves, any electrons' heat and a film's interfaces are left out.", "known_error": "It usually reads low, and it failed its check on changes. For about 35 chalcogenide glasses and films at room temperature, it gave a median of about 0.75 of the measured value, and 0.6 to 1.15 for eight in ten. Most bulk selenides read about 0.7, as did Ge₂Sb₂Te₅, the best-measured film, while one laboratory's films and two Te-rich glasses mostly read high. It followed the changes among bulk Ge–Ga–Se glasses, but among like tellurides it did worse than assuming none. Other temperatures are unchecked, and many such glasses soften or crystallise below 600 K.", "at_300_k_w_per_m_k": 0.213, "along_x_y_and_z_at_300_k_w_per_m_k": [0.213, 0.204, 0.222], "by_temperature_w_per_m_k": {"100 K": 0.181, "150 K": 0.199, "200 K": 0.206, "250 K": 0.21, "300 K": 0.213, "400 K": 0.215, "500 K": 0.216, "600 K": 0.217}}, "dielectric_response": {"method": "Perturbation theory in r²SCAN+rVV10 by our DFT code, on one shifted k-point, with the ions' part from the harmonic modes at Γ. One soft mode can dominate that part in a cell.", "known_error": "These weren't checked against measurements, and defect levels in a quenched cell's gap can inflate them. In 99 chalcogenide cells the electronic constant was a median 6% above that of a method in VASP, and the static one 9%. In this cell, the program warned that the k-points may be too few for this response.", "electronic_dielectric_constant": 14.1, "static_dielectric_constant": 29.3, "mean_born_charges_e": {"Ge": 2.11, "S": -2.3, "Te": -1.69}}, "run_times": ["r²SCAN+rVV10 relaxation, perturbation theory with a field and Allen–Feldman sums in our DFT code (100 atoms): 540 s on 16 vCPUs (AMD EPYC)."]}